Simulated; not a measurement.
{"formula": "Ca2Rh3PdSb4", "space_group": "P-4m2", "property": "optical response and colour of a metal", "method": {"name": "r²SCAN", "program": "dft", "known_error": "In our tests on 21 metals, its reflectance near 633 nm missed the measured one by 4 percentage points in the median, but by 19 to 28 in copper, TiN and AuAl₂, and in an earlier test by 38 in VN."}, "notes": ["The spectrum is that of independent particles, without local fields or spin–orbit coupling. The free electrons' damping isn't calculated, but taken as 0.1 eV. The transitions between bands are smeared by 0.1 eV, and their lifetimes, which would smooth peaks and dips, are left out.", "A reflectance is a flat surface's at normal incidence, and the colour is that of its mirror reflection in daylight. They and ε are means over polarisations. The film is free-standing and has that mean ε, and the sunlight is AM1.5G. The sphere is far smaller than the wavelength, and a value for a range is a mean over photon energy.", "The lowest plasmon is taken as the first energy at which ε₁ rises through zero with an ε₂ under 2, or under 5 if that zero is sharp. The strongest peak of energy loss can lie far higher. Over 8 eV ε₁ often grazes zero, so the plasmon can be many eV wide, and another zero could have counted. Its energy hasn't been tested against measurement."], "values": {"unscreened_plasma_energy_of_free_electrons_eV": 4.3, "least_unscreened_plasma_energy_over_polarisations_eV": 3.08, "polarisation_of_plasmon_and_onset": "across c", "lowest_plasmon_eV": 15.58, "interband_onset_eV": null, "reflectance_percent": {"450 nm": 33, "550 nm": 46, "633 nm": 51, "650 nm": 54}, "permittivity_at_633_nm": {"ε1": -4.2, "ε2": 8.2}, "interband_ε2": {"0.5 eV": 63, "0.75 eV": 45, "1 eV": 31, "1.25 eV": 24, "1.5 eV": 14, "2 eV": 8.0, "3 eV": 6.4, "5 eV": 7.1}, "plasmonic_quality_−ε1/ε2_at_633_nm": 0.51, "colour_CIELAB": {"L*": 73, "a*": 0, "b*": 15, "C*": 15}, "sunlight_absorbed_by_an_opaque_piece_percent": 41, "daylight_through_a_10_nm_film_percent": 47, "width_of_hyperbolic_range_eV": 0.0, "absorption_of_a_small_sphere_in_water_um2_per_um3": {"400 to 700 nm": 29, "700 to 1350 nm": 6.8}, "mean_interband_ε2_from_800_to_2500_nm": 34}, "structure": {"cell": {"a": 4.557, "c": 10.412}, "sites": [["Ca", "2g", 0, 0.5, 0.246], ["Rh", "1a", 0, 0, 0], ["Rh", "2g", 0, 0.5, 0.6224], ["Pd", "1b", 0.5, 0.5, 0], ["Sb", "1c", 0.5, 0.5, 0.5], ["Sb", "1d", 0, 0, 0.5], ["Sb", "2g", 0, 0.5, 0.8696]], "relaxed_in": "r²SCAN", "starting_structure": "a calculated one from the Alexandria database"}, "ground_state": {"method": "r²SCAN", "program": "dft", "energy_above_hull_meV_per_atom": 62, "magnetic_order": "none"}, "notes_on_the_results": {"notes": ["The free electrons' plasma energy is 4.30 eV (4.8 across c and 3.1 along c). The plasmon is given for light polarised across c, where the crystal conducts best. That polarisation's ε₁ first rises through zero at 2.47 eV, but with an ε₂ of 6.3 that is too damped to count as a plasmon. The lowest zero that is sharp, or has little loss, is the plasmon at 15.58 eV.", "Up to 8 eV, the mean ε₂ of the transitions between bands has a local peak of 8.8 at 5.5 eV. For light polarised across c, the ε₂ of the transitions between bands is already over 1 at 0.3 eV, the lowest energy that is looked at, so no onset is given. A clear window, in which it stays under 1 just above the plasmon, is looked for only where the plasmon lies under 5 eV.", "At 633 nm, by axis, ε is −2.4 + 7.5i across c and −7.7 + 9.5i along c. Depending on the polarisation, it reflects 46% across c and 63% along c, a contrast of 17 points.", "Between 0.5 and 5 eV, a small sphere of it in water absorbs with its most prominent peak at 2.48 eV, where its cross-section for each volume is 35 μm² per μm³ and ε is −3.4 + 6.6i for the polarisation that absorbs most. By 5 eV that cross-section has risen further, to 47. The sphere's plasmon needs ε₁ near −3.5 and a small ε₂.", "From 5.61 eV to 6.80 eV, ε₁ is negative for one polarisation and positive for another, and that is the widest of several such stretches. But to count as hyperbolic it has to be larger in size than ε₂ in both, and no such range is 0.05 eV wide. Within that stretch it comes nearest at 6.44 eV, where ε is −1.1 + 6.1i across c and 1.4 + 6.3i along c."]}, "run_times": {"this_property": ["r²SCAN single point with independent-particle optics (10 atoms, 294 k-points, 147-point k-mesh for the optics, 170 bands, k·p interpolation between the k-points): 69 s on 4 vCPUs (AMD EPYC)."]}}